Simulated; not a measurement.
{"formula": "CsAuI2Br2", "space_group": "P2_1/c", "property": "relaxed structure and formation energy", "method": {"name": "r²SCAN+rVV10", "program": "dft"}, "notes": ["A learned potential took the relaxation's first steps, and DFT finished it. No distortion of lower symmetry was looked for, except any that an order of spins or orbitals brings, so the crystal may be unstable against one.", "The values with spin–orbit coupling rest on a further run, with no atom moved. All the others leave it out.", "The hull is built from a list of measured and predicted phases of these elements, in the same method. Most of those were relaxed by a learned potential and then loosely by DFT, which in a few left the potential's cell as it was.", "In our tests the cohesive energies of 22 transition metals missed by 0.4 eV per atom on average, and a compound carries its elements' errors in proportion.", "The formation energy is relative to bcc Cs, fcc Au, solid I₂ and solid Br₂.", "Our list of phases has no other structure of this formula, so none was compared.", "In our tests on compounds of Rh, Ir, Pd, Pt or Au with oxygen or a halogen, the gap in r²SCAN+rVV10 was typically 30 to 50% narrower than HSE06's, which may itself be too wide.", "With spin–orbit coupling a gap in r²SCAN+rVV10 is usually too narrow, so it needn't be nearer the real one than the gap without."], "structure": {"cell": {"a": 7.645, "b": 6.5, "c": 10.535, "beta": 119.97}, "sites": [["Cs", "2a", 0, 0, 0], ["Au", "2d", 0.5, 0, 0.5], ["I", "4e", 0.4482, 0.1845, 0.8231], ["Br", "4e", 0.1312, 0.524, 0.8876]], "relaxed_in": "r²SCAN+rVV10", "before_relaxation": {"source": "a calculated one, made by putting other elements into a structure from the Materials Project or the Crystallography Open Database and relaxing it with the learned potential PET-OMat", "space_group": "P2_1/c", "cell": {"a": 8.129, "b": 6.701, "c": 11.403, "beta": 122.42}, "sites": [["Cs", "2a", 0, 0, 0], ["Au", "2d", 0.5, 0, 0.5], ["I", "4e", 0.456, 0.2043, 0.8278], ["Br", "4e", 0.142, 0.5164, 0.8876]]}}, "values": {"formation_energy_eV_per_atom": -0.792, "energy_above_hull_meV_per_atom": 7, "cohesive_energy_eV_per_atom": 2.54, "band_gap_eV": 1.12, "gap_is_direct": false, "least_direct_gap_eV": 1.22, "density_g_per_cm3": 5.44, "volume_Å3_per_atom": 37.79, "magnetic_order": "none", "formation_energy_with_spin_orbit_eV_per_atom": -0.789, "band_gap_with_spin_orbit_eV": 0.98, "least_direct_gap_with_spin_orbit_eV": 1.12, "dimensions_of_bonding": 3, "is_polar": false, "nearest_neighbours_Å": {"Au–Br": 2.46, "Au–I": 2.66, "Cs–Br": 3.63}, "neighbours": {"Cs": "6 Br (2 at 3.63, 2 at 3.69 and 2 at 3.90 Å) and 4 I (2 at 3.85 and 2 at 3.98 Å)", "Au": "2 Br at 2.46 Å and 2 I at 2.66 Å [AuBr₂I₂ square]", "I": "1 Au at 2.66 Å and 2 Cs at 3.85 and 3.98 Å", "Br": "1 Au at 2.46 Å and 3 Cs (1 at 3.63, 1 at 3.69 and 1 at 3.90 Å)"}, "lowest_mixture_of_other_formulas": [{"formula": "CsAuBr3", "space_group": "I4/mmm", "share_of_atoms": 0.417, "formation_energy_eV_per_atom": -1.028, "structure_is_from": "the Materials Project"}, {"formula": "CsAuI2Br", "space_group": "I4/mmm", "share_of_atoms": 0.417, "formation_energy_eV_per_atom": -0.89, "structure_is_from": "OQMD"}, {"formula": "I2", "share_of_atoms": 0.167}], "energy_above_that_mixture_meV_per_atom": 7}, "notes_on_the_results": {"notes": ["No moments survive from a start with parallel spins.", "The band gap is indirect, from a point near k = (0.25, 0.4, 0.28) to Γ. The least direct gap lies at Γ. Here k is in the reciprocal axes of the conventional cell."], "on_the_method": {"known_error": "On compounds with a large volume per atom in our tests, it missed measured formation enthalpies by 0.06 eV per atom and volumes by 1.7% on average. Its competing phases and elements may have used any of our builds. Put on one zero, their energies agreed within 0.13 meV per atom in nine of ten, but about one magnetic run in fifty ended in another state."}}, "run_times": {"relaxation_and_ground_state": ["The learned potential PET-MAD, first guess at the structure, which DFT may not use (12 atoms): 15 s on 4 vCPUs (Intel Xeon).", "r²SCAN+rVV10 single point, 2 runs (12 atoms): 17 s (18 k-points) and 27 s (24 k-points, spin-polarised) on 4 vCPUs (Intel Xeon).", "r²SCAN+rVV10 relaxation, 2 runs (12 atoms): 9 s (80 k-points, 2 steps) and 17 s (24 k-points, 8 steps) on 16 vCPUs.", "r²SCAN+rVV10 single point with band energies, 3 runs (12 atoms, 24 k-points): from 6 s (bands at 29 k-points) to 8 s (bands at 76 k-points) on 16 vCPUs (AMD EPYC), summing to 20 s.", "r²SCAN+rVV10+SOC single point with band energies, 2 runs (12 atoms, 18 k-points): 9 s (bands at 15 k-points) and 11 s (with a search for the band edges over many further k-points) on 16 vCPUs (AMD EPYC).", "Together these used 22 vCPU-minutes."]}}